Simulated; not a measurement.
{"material": "Li8Pb3", "space_group": "R-3m (166)", "method": "Plane-wave PAW DFT in our DFT code, on a perfect, fully ordered crystal, which may really be disordered, or stable only at another pressure or temperature. The main method, r²SCAN, relaxed it at 0 K within its space group, and searched its primitive cell for a lower electronic or magnetic state. Its Fermi surface is in r²SCAN, PBEsol, LAK (the meta-GGA of Lebeda, Aschebrock and Kümmel), HSE06 and r²SCAN with spin–orbit coupling, all from that structure and any moments, with no further search. Spin–orbit coupling is left out unless it's named. The interpolated bands were cut into sheets at a row of energies, for a thermal mean at 295 K, and Chambers's formula was summed over the electrons' semiclassical orbits on them, without magnetic breakdown. Except in any section on phonons, the scattering isn't calculated. Every state is assumed to have either the same mean free path λ or the same relaxation time, whose size then cancels from the weak-field Hall coefficient.", "definitions": "The Hall tensor R is that of E = (R B) × J, and is negative for electrons. Its mean is a third of its trace. The Hall density is 1/|eR|, from that mean, and counts the carriers only for a single round pocket. ρλ is the resistivity times an equal path, and its mean is that of the mean conductivity. The Hall mobility is the size of the mean R over the mean resistivity, so in an anisotropic metal it mixes directions. It's left out where the anisotropy is extreme, or puts it above the mobility for every choice of axes. The ballistic conductance is per area of the named plane. x lies along a, y in the plane of a and b, and z at right angles to both.", "tests": "Our tests, as shares of a Hall tensor's largest component (or of 0.5e-10 m³/C, if that is more), for assumed scattering: in the main method, finer meshes and sheets moved about 4,000 metals' tensors at 0 K by a median 0.3%, about one in 100 by over 10%, and the worst by 56%. Our own sum over the triangles stands in for the orbits where the usual sheets failed, where ρλ differs over tenfold between directions, or where the tensors at 0 and 295 K lie very far apart. In PBEsol, VASP with BoltzTraP2 repeated 131 cells of up to 8 atoms within a median 2.5% for equal paths and 5% for equal times, though a tenth were over about 20% off, and the worst 73%. The finer settings moved the mean transverse magnetoresistance at 100 T nm by a median 0.3% of itself and up to 20%, where it's over 0.001%. HSE06's k-mesh is twice as coarse as the others', and neither it nor the phonons' meshes were tested.", "lab_check": "Our Hall coefficients missed their lab check, which was fixed beforehand for equal paths. In 15 nonmagnetic compounds at room temperature, two of them silicides and none an aluminide, the main method's differed from the measured ones by a median 59%, with one sign wrong, and 5 of 14 elements' signs were wrong too. For equal times the compounds' differed by 57%, with no sign wrong. With the phonons' own scattering they differed by 39%, with no sign wrong, in the 14 that gave a value. Most of the measurements are of films or were read off figures, and three doubtful ones were left out. Other studies of three of our worst misses, which we looked for only afterwards, differ from those used by up to tenfold and lie nearer to ours, so these figures may overstate our errors up to twofold.", "series": ["The Li–Pb system: Hall coefficients"], "doubts": ["Some of these results are doubtful; see the notes after them."], "with_the_phonons'_scattering": "Its phonons weren't calculated, so its stability is unchecked too.", "Hall_coefficient_at_295_K_for_assumed_scattering_1e-10_m3_C": {"r²SCAN": {"equal_mean_free_paths": {"field along a": 0.016, "field along c": 3.74, "mean": 1.26}, "equal_relaxation_times": {"field along a": -1.02, "field along c": 3.03, "mean": 0.334}}, "PBEsol": {"equal_mean_free_paths": {"field along a": 0.548, "field along c": 5.27, "mean": 2.12}, "equal_relaxation_times": {"field along a": -1.02, "field along c": 3.27, "mean": 0.406}}, "LAK": {"equal_mean_free_paths": {"field along a": 0.384, "field along c": 5.09, "mean": 1.95}, "equal_relaxation_times": {"field along a": -1.22, "field along c": 3.15, "mean": 0.237}}, "HSE06": {"equal_mean_free_paths": {"field along a": -0.343, "field along c": 3.23, "mean": 0.847}, "equal_relaxation_times": {"field along a": -0.785, "field along c": 3.04, "mean": 0.492}}, "r²SCAN with spin–orbit coupling": {"equal_mean_free_paths": {"field along a": -0.965, "field along c": 5.11, "mean": 1.06}, "equal_relaxation_times": {"field along a": -0.329, "field along c": 3.37, "mean": 0.903}}}, "its_mean_for_equal_paths": {"sign": "All 5 methods with a value have it positive, though they share that assumption.", "range_across_methods_1e-10_m3_C": 1.27, "as_percent_of_their_mean_size": 88.0}, "from_that_mean": {"r²SCAN": {"sign": "as of holes", "Hall_density_1e22_per_cm3": 4.96, "Hall_density_per_atom": 0.937, "Hall_mobility_for_each_nm_of_path_cm2_V_s": 0.51}, "PBEsol": {"sign": "as of holes", "Hall_density_1e22_per_cm3": 2.94, "Hall_density_per_atom": 0.556, "Hall_mobility_for_each_nm_of_path_cm2_V_s": 0.897}, "LAK": {"sign": "as of holes", "Hall_density_1e22_per_cm3": 3.19, "Hall_density_per_atom": 0.604, "Hall_mobility_for_each_nm_of_path_cm2_V_s": 0.818}, "HSE06": {"sign": "as of holes", "Hall_density_1e22_per_cm3": 7.37, "Hall_density_per_atom": 1.39, "Hall_mobility_for_each_nm_of_path_cm2_V_s": 0.339}, "r²SCAN with spin–orbit coupling": {"sign": "as of holes", "Hall_density_1e22_per_cm3": 5.89, "Hall_density_per_atom": 1.11, "Hall_mobility_for_each_nm_of_path_cm2_V_s": 0.42}}, "by_band_in_r²SCAN_for_equal_paths": {"about": "The bands near the Fermi level, upwards in energy, but for those with next to no part. Two that a screw axis sticks together on a face of the zone count as one.", "bands": [{"percent_of_the_conductivity": 0.5, "part_of_the_mean_Hall_coefficient_1e-10_m3_C": 0.251}, {"percent_of_the_conductivity": 1.0, "part_of_the_mean_Hall_coefficient_1e-10_m3_C": 0.354}, {"percent_of_the_conductivity": 10.4, "part_of_the_mean_Hall_coefficient_1e-10_m3_C": 0.773}, {"percent_of_the_conductivity": 17.1, "part_of_the_mean_Hall_coefficient_1e-10_m3_C": 1.17}, {"percent_of_the_conductivity": 24.6, "part_of_the_mean_Hall_coefficient_1e-10_m3_C": 1.53}, {"percent_of_the_conductivity": 46.4, "part_of_the_mean_Hall_coefficient_1e-10_m3_C": -2.83}]}, "magnetoresistance": {"about": "The rise of the resistivity in a field, in % and to no finer than 0.001, for equal paths. It depends only on the field times the path. A mean is over fields and currents along x, y and z. These values have no lab check.", "transverse_mean": {"r²SCAN": {"100 T nm": 1.7, "1000 T nm": 51.0}, "PBEsol": {"100 T nm": 2.1, "1000 T nm": 54.0}, "LAK": {"100 T nm": 2.1, "1000 T nm": 54.0}, "HSE06": {"100 T nm": 1.5, "1000 T nm": 50.0}, "r²SCAN with spin–orbit coupling": {"100 T nm": 0.99, "1000 T nm": 43.0}}, "longitudinal_mean": {"r²SCAN": {"100 T nm": 0.68, "1000 T nm": 25.0}, "PBEsol": {"100 T nm": 0.7, "1000 T nm": 24.0}, "LAK": {"100 T nm": 0.7, "1000 T nm": 25.0}, "HSE06": {"100 T nm": 0.67, "1000 T nm": 25.0}, "r²SCAN with spin–orbit coupling": {"100 T nm": 0.44, "1000 T nm": 20.0}}, "in_r²SCAN_at_100_T_nm": {"field along x": {"current along x": 0.33, "current along y": 0.37, "current along z": 3.6}, "field along y": {"current along x": 0.37, "current along y": 0.33, "current along z": 3.6}, "field along z": {"current along x": 1.2, "current along y": 1.2, "current along z": 1.4}}}, "Fermi_surface": {"r²SCAN": {"rho_lambda_1e-16_ohm_m2": {"along a": 19.9, "along c": 47.3, "mean": 24.7}, "mean_speed_1e5_m_s": 8.08, "ballistic_conductance_1e15_S_m2": {"(0001)": 0.213, "(10-10)": 0.35, "(11-20)": 0.347, "(10-11)": 0.346}}, "PBEsol": {"rho_lambda_1e-16_ohm_m2": {"along a": 19.3, "along c": 42.9, "mean": 23.7}, "mean_speed_1e5_m_s": 7.56, "ballistic_conductance_1e15_S_m2": {"(0001)": 0.227, "(10-10)": 0.363, "(11-20)": 0.359, "(10-11)": 0.358}}, "LAK": {"rho_lambda_1e-16_ohm_m2": {"along a": 19.3, "along c": 45.0, "mean": 23.9}, "mean_speed_1e5_m_s": 8.34, "ballistic_conductance_1e15_S_m2": {"(0001)": 0.221, "(10-10)": 0.361, "(11-20)": 0.358, "(10-11)": 0.356}}, "HSE06": {"rho_lambda_1e-16_ohm_m2": {"along a": 20.1, "along c": 49.1, "mean": 25.0}, "mean_speed_1e5_m_s": 8.82, "ballistic_conductance_1e15_S_m2": {"(0001)": 0.208, "(10-10)": 0.347, "(11-20)": 0.344, "(10-11)": 0.342}}, "r²SCAN with spin–orbit coupling": {"rho_lambda_1e-16_ohm_m2": {"along a": 20.2, "along c": 50.5, "mean": 25.2}, "mean_speed_1e5_m_s": 7.25, "ballistic_conductance_1e15_S_m2": {"(0001)": 0.207, "(10-10)": 0.344, "(11-20)": 0.342, "(10-11)": 0.34}}}, "at_0_K": {"Hall_coefficient_1e-10_m3_C": {"r²SCAN": {"equal_mean_free_paths": {"field along a": -0.494, "field along c": 3.22, "mean": 0.743}, "equal_relaxation_times": {"field along a": -1.21, "field along c": 2.92, "mean": 0.168}}}, "largest_change_of_a_component_with_finer_meshes_and_sheets_in_r²SCAN": {"equal_mean_free_paths": {"1e-10_m3_C": 0.15, "percent_of_the_largest_component": 4.7}, "equal_relaxation_times": {"1e-10_m3_C": 0.006, "percent_of_the_largest_component": 0.2}}}, "copper_calculated_likewise": {"Hall_coefficient_at_295_K_1e-10_m3_C": {"with_the_phonons'_scattering": {"r²SCAN": -0.399, "PBEsol": -0.389, "RPBE": -0.477}, "equal_mean_free_paths": {"r²SCAN": -0.357, "PBEsol": -0.358, "LAK": -0.35, "HSE06": -0.375}, "equal_relaxation_times": {"r²SCAN": -0.452, "PBEsol": -0.453, "LAK": -0.444, "HSE06": -0.472}}, "transverse_magnetoresistance_at_100_T_nm_percent": {"r²SCAN": 0.027, "PBEsol": 0.027, "LAK": 0.027, "HSE06": 0.028}}, "structure_in_r²SCAN": {"conventional_cell": {"lengths_A": [4.741, 4.741, 32.0464], "angles_deg": [90.0, 90.0, 120.0]}, "primitive_vectors_A": [[2.3705, 1.3686, 10.6821], [-2.3705, 1.3686, 10.6821], [0.0, -2.7372, 10.6821]], "fractional_sites": [["Li", 0.0884, 0.0884, 0.0884], ["Li", 0.9116, 0.9116, 0.9116], ["Li", 0.1787, 0.1787, 0.1787], ["Li", 0.8213, 0.8213, 0.8213], ["Li", 0.2729, 0.2729, 0.2729], ["Li", 0.7271, 0.7271, 0.7271], ["Li", 0.362, 0.362, 0.362], ["Li", 0.638, 0.638, 0.638], ["Pb", 0.0, 0.0, 0.0], ["Pb", 0.4528, 0.4528, 0.4528], ["Pb", 0.5472, 0.5472, 0.5472]]}, "notes_on_the_results": {"doubts": ["In r²SCAN its bands' parts of the mean Hall coefficient for equal paths nearly cancel, so unequal scattering could change even its sign.", "In r²SCAN its ρλ differs 2.4-fold between directions, so a polycrystal's Hall coefficient can lie far from this mean."]}, "run_times": ["r²SCAN relaxation of the crystal, with a search for lower electronic states, in our DFT code (11 atoms): 330 s on 32 vCPUs (Intel Xeon).", "r²SCAN Fermi sheets at 295 K, with their orbits in a magnetic field, in our DFT code (11 atoms): 476 s on 16 vCPUs (AMD EPYC).", "r²SCAN Fermi sheets at 0 K, with their orbits in a magnetic field, in our DFT code, 2 runs (11 atoms): 30 to 51 s each on 16 vCPUs (AMD EPYC, Intel Xeon).", "PBEsol Fermi sheets at 295 K, with their orbits in a magnetic field, in our DFT code (11 atoms): 259 s on 16 vCPUs (Intel Xeon).", "LAK Fermi sheets at 295 K, with their orbits in a magnetic field, in our DFT code (11 atoms): 395 s on 16 vCPUs (Intel Xeon).", "HSE06 Fermi sheets at 295 K, with their orbits in a magnetic field, in our DFT code (11 atoms): 192 s on 16 vCPUs (AMD EPYC).", "r²SCAN with spin–orbit coupling Fermi sheets at 295 K, with their orbits in a magnetic field, in our DFT code (11 atoms): 257 s on 16 vCPUs (Intel Xeon)."]}